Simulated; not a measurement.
{"formula": "CaMn2B6", "space_group": "Immm", "property": "orbital make-up of the electronic states", "method": {"name": "r²SCAN, with Löwdin's projections of the states", "program": "our DFT code", "known_error": "In our tests on 61 crystals, our DFT code and VASP agreed within 0.05 eV on a centre and 1 point on a share nine times in ten, but another choice of orbitals often changes a share by 10 to 60% of itself, and typically moves a centre by 0.1 eV, or by 0.3 for an early metal's d and 0.7 for a metal's p."}, "notes": ["Our DFT code projects the states on free atoms' orbitals, made orthogonal by Löwdin's method, and our own script averages over energy, so counts and shares are approximate.", "A shell's centre is the mean energy of the middle 80% of its filled states, over all its element's atoms, and its marks are the means around their 10% and 90% points. Its count includes its share of the bonds, so a formally empty shell has one too.", "Energies are from the Fermi level, and states are counted down to −12 eV, or −17 for B 2p. A shell may have gaps between its marks, so its centre is a mean and needn't be a level. Weight in a distant band can pull a mark far out, and the centre too.", "Densities of states are of both spins, and are converged to about 5%, except beside narrow peaks and in dips. Those at the Fermi level are averaged over about 0.1 eV, so beside a steep edge they take in its tail.", "The rest of the states lies in shells that aren't named, such as most elements' outer s, or in no orbital, as between the atoms. Most metals' empty p shells aren't projected on, so their neighbours' counts and shares take in part of that weight.", "The empty d shell of Ca is projected on for the shares, and not for the counts.", "The d shell of Ca is wide enough to take in part of the neighbours' states, so its weight at the Fermi level can be too high.", "The remaining notes are on the crystal's structure and ground state.", "r²SCAN can give a metal moments that are too large, or that the real one lacks, and can choose the wrong order."], "structure": {"cell": {"a": 3.066, "b": 6.56, "c": 8.244}, "sites": [["Ca", "2a", 0, 0, 0], ["Mn", "4j", 0.5, 0, 0.3417], ["B", "4h", 0, 0.1368, 0.5], ["B", "8l", 0, 0.2327, 0.3024]], "relaxed_in": "r²SCAN", "starting_structure": "a calculated one from the Open Quantum Materials Database"}, "values": {"filled_shells": {"Mn 3d": {"electrons_per_atom": 5.7, "centre_eV": -2.79, "lower_mark_eV": -6.1, "upper_mark_eV": -0.7}, "B 2p": {"electrons_per_atom": 2.7, "centre_eV": -4.82, "lower_mark_eV": -9.7, "upper_mark_eV": -1.5}}, "states_at_the_fermi_level_per_eV_per_atom": 0.22, "mean_states_per_eV_per_atom_in_ranges_from_the_fermi_level": {"−1.5 to 0 eV": 0.36, "−0.3 to 0 eV": 0.21, "0 to 0.3 eV": 0.22, "0 to 1.5 eV": 0.27}, "shares_at_the_fermi_level_percent": {"Mn 3d": 55, "B 2p": 35, "Ca 3d": 6, "the rest": 4}, "states_at_the_fermi_level_per_eV_per_atom_of_its_element": {"Ca 3d": 0.12, "Mn 3d": 0.56, "B 2p": 0.12}}, "ground_state": {"method": "r²SCAN", "program": "our DFT code", "energy_above_hull_meV_per_atom": 11, "magnetic_order": "antiferromagnetic"}, "notes_on_the_results": {"notes": ["Within 1.5 eV of the Fermi level the density of states, per eV and atom and averaged over about 0.1 eV, is highest (0.48) at −1.35 eV. Within 1.5 eV of the Fermi level it is lowest (0.20) at −0.25 eV."]}, "run_times": {"this_property": ["Our DFT code, r²SCAN single point with density of states, 2 runs (18 atoms, 360 k-points, 1,680-point k-mesh for the density of states, spin-polarised): 36 to 41 s each on 16 vCPUs (AMD EPYC).", "Of these, the runs added for the analysis of the shells (methods run: r²SCAN) used 9.6 vCPU-minutes.", "Of these, the runs added for the analysis of the Fermi level (methods run: r²SCAN) used 11 vCPU-minutes.", "A calculation may also rest on runs that weren't added for it."]}}